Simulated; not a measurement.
{"formula": "Cs2AgVS4", "space_group": "Fddd", "property": "relaxed structure and ground state", "method": {"name": "SCAN", "program": "VASP 6.6.1", "in_general": "The crystal is relaxed with density functional theory in VASP, a plane-wave PAW code, using SCAN, a meta-GGA functional, with spin. DFT starts from a learned potential's guess (PET-MAD or PET-OMat) where that lies near the starting structure, and from the starting structure too where the guess goes far. A few collinear magnetic orders are tried wherever a moment survives, and the relaxation keeps the starting symmetry unless such an order lowers it. All this is at 0 K, for perfectly ordered crystals, without zero-point energy, spin–orbit coupling, a Hubbard U or long-range dispersion forces. VASP gives the energies, forces and stresses, and our own optimiser moves the atoms and the cell, with the stress corrected for the finite cutoff."}, "structure": {"origin_choice": 2, "cell": {"a": 5.81, "b": 14.093, "c": 24.39}, "sites": [["Cs", "16g", 0.125, 0.125, 0.4458], ["Ag", "8a", 0.125, 0.125, 0.125], ["V", "8b", 0.125, 0.125, 0.625], ["S", "32h", 0.0798, 0.2833, 0.9272]], "relaxed_in": "SCAN", "starting_structure": "a measured one from the Crystallography Open Database", "before_relaxation": {"space_group": "Fddd", "origin_choice": 2, "cell": {"a": 5.846, "b": 13.943, "c": 24.241}, "sites": [["Cs", "16g", 0.125, 0.125, 0.446], ["Ag", "8a", 0.125, 0.125, 0.125], ["V", "8b", 0.125, 0.125, 0.625], ["S", "32h", 0.0788, 0.2821, 0.9278]]}}, "values": {"volume_Å3_per_atom": 31.2, "density_g_per_cm3": 3.68, "formation_energy_eV_per_atom": -1.17, "band_gap_eV": 1.64, "least_direct_gap_eV": 1.8, "magnetic_order": "none"}, "measured": ["Measured at an unlisted temperature: a = 5.846 Å, b = 13.943 Å and c = 24.241 Å (Tillinski et al., Zeitschrift für anorganische und allgemeine Chemie, 1998; COD 1509287). The relaxed volume is 1.1% larger. In the measured cell, the relaxed fractional coordinates put every atom within 0.03 Å of its measured place."], "notes_on_the_results": {"notes": ["Relaxed Cs₂AgVS₄: space group Fddd, 16 atoms in the primitive cell, 31.20 Å³ per atom, 3.68 g/cm³", "Neighbours: Cs has 8 S at 3.49 to 3.90 Å. Ag has 4 S at 2.50 Å and 2 V at 2.90 Å [AgS₄ tetrahedron, angles 93 to 119°]. V has 4 S at 2.17 Å and 2 Ag at 2.90 Å [VS₄ tetrahedron, angles 107 to 113°]. S has 1 V at 2.17 Å, 1 Ag at 2.50 Å (V–S–Ag 77°) and 4 Cs at 3.49 to 3.90 Å.", "Formation energy: −1.170 eV per atom, from bcc Cs (space group Im-3m), fcc Ag (space group Fm-3m), bcc V (space group Im-3m, ferromagnetic in SCAN, unlike the real metal) and orthorhombic S₈ (space group Fddd).", "Magnetism: no moments survive from a start with parallel spins.", "Band gap (SCAN): 1.64 eV, indirect, from a point near k = (0.51, 0, 0.05) to Γ. The least direct gap is 1.80 eV, at a point near k = (0.5, 0, 0.05). Here k is in the reciprocal axes of the conventional cell."]}, "run_times": {"this_calculation": ["VASP, SCAN single point (16 atoms, 15 k-points, spin-polarised, light settings): 13 min on 4 vCPUs (AMD EPYC).", "VASP, SCAN single point (16 atoms, 48 k-points): 4.5 min on 16 vCPUs (AMD EPYC).", "The learned potential PET-OMat, finite-difference Hessian to precondition DFT's relaxation (16 atoms): 10 s on 4 vCPUs (AMD EPYC).", "VASP, SCAN relaxation (16 atoms, 15 k-points, 3 steps): 8.5 min on 16 vCPUs (AMD EPYC).", "VASP, SCAN single point with band energies (16 atoms, 20 k-points, bands at 130 k-points): 39 min on 16 vCPUs (AMD EPYC).", "Together these used 15 vCPU-hours."]}}